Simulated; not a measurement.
{"formula": "La3PtN", "space_group": "Pnma", "property": "relaxed structure and formation energy", "method": {"name": "r²SCAN", "program": "dft", "known_error": "On compounds other than oxides and halides in our tests, it missed measured formation enthalpies by 0.06 eV per atom and volumes by 1.6% on average. Its competing phases and elements may have used any of our builds. Put on one zero, their energies agreed within 0.13 meV per atom in nine of ten, but about one magnetic run in fifty ended in another state."}, "notes": ["A learned potential took the relaxation's first steps, and DFT finished it. No distortion of lower symmetry was looked for, except any that an order of spins or orbitals brings, so the crystal may be unstable against one.", "The values with spin–orbit coupling rest on a further run, with no atom moved. All the others leave it out.", "The hull is built from a list of measured and predicted phases of these elements, in the same method. Most of those were relaxed by a learned potential and then loosely by DFT, which in a few left the potential's cell as it was.", "In our tests the cohesive energies of 22 transition metals missed by 0.4 eV per atom on average, and a compound carries its elements' errors in proportion.", "The states at the Fermi level are averaged over about 0.1 eV.", "A label such as La1 counts that element's sites, in the structure's order.", "The formation energy is relative to double hcp La, fcc Pt and N₂ molecules.", "Our list of phases has no other structure of this formula, so none was compared."], "structure": {"cell": {"a": 7.208, "b": 9.974, "c": 6.887}, "sites": [["La", "4c", 0.0371, 0.25, 0.0991], ["La", "8d", 0.1929, 0.0521, 0.6931], ["Pt", "4c", 0.4272, 0.25, 0.9686], ["N", "4a", 0, 0, 0]], "relaxed_in": "r²SCAN", "before_relaxation": {"source": "a guess, made by putting other elements into another crystal's structure, and relaxing or resizing it with learned potentials", "space_group": "Pnma", "cell": {"a": 7.189, "b": 9.939, "c": 6.786}, "sites": [["La", "4c", 0.0327, 0.25, 0.1022], ["La", "8d", 0.1989, 0.0523, 0.6945], ["Pt", "4c", 0.4324, 0.25, 0.9716], ["N", "4a", 0, 0, 0]]}}, "values": {"formation_energy_eV_per_atom": -1.175, "energy_above_hull_meV_per_atom": 0, "cohesive_energy_eV_per_atom": 5.63, "band_gap_eV": 0.0, "states_at_fermi_level_per_eV_per_atom": 0.84, "unenhanced_sommerfeld_coefficient_mJ_per_K2_per_mol_of_atoms": 1.98, "density_g_per_cm3": 8.4, "volume_Å3_per_atom": 24.76, "magnetic_order": "none", "formation_energy_with_spin_orbit_eV_per_atom": -1.17, "band_gap_with_spin_orbit_eV": 0.0, "states_at_fermi_level_with_spin_orbit_per_eV_per_atom": 0.82, "dimensions_of_bonding": 3, "is_polar": false, "nearest_neighbours_Å": {"La–N": 2.58, "La–Pt": 2.95}, "neighbours": {"La1": "2 N at 2.60 Å (147° apart), 2 Pt at 2.95 and 3.08 Å and 8 La at 3.60 to 3.76 Å", "La2": "2 N at 2.58 and 2.63 Å (146° apart), 3 Pt (1 at 2.97, 1 at 3.22 and 1 at 3.49 Å) and 10 La at 3.60 to 3.99 Å", "Pt": "8 La at 2.95 to 3.49 Å", "N": "6 La (2 at 2.58, 2 at 2.60 and 2 at 2.63 Å) [NLa₆ octahedron]"}, "lowest_mixture_of_other_formulas": [{"formula": "La7Pt3", "space_group": "P6_3mc", "share_of_atoms": 0.444, "formation_energy_eV_per_atom": -0.844, "structure_is_from": "the Materials Project"}, {"formula": "LaN", "space_group": "I4mm", "share_of_atoms": 0.4, "formation_energy_eV_per_atom": -1.531, "structure_is_from": "our own calculations"}, {"formula": "La4Pt3", "space_group": "R-3c", "share_of_atoms": 0.156, "formation_energy_eV_per_atom": -1.126, "structure_is_from": "Alexandria"}], "energy_above_that_mixture_meV_per_atom": -13}, "notes_on_the_results": {"notes": ["The LaN in the mixture lies 12 meV per atom below a measured form, which is in space group Fm-3m (COD 1537959).", "The relaxed crystal is itself among the listed phases, one built by analogy with a form of La₃ZnN.", "No lower state came from starting with parallel or opposed spins."]}, "run_times": {"relaxation_and_ground_state": ["The learned potential PET-MAD, first guess at the structure, which DFT may not use (20 atoms): 13 s on 4 vCPUs (AMD EPYC).", "r²SCAN single point, 2 runs (20 atoms): 29 s (72 k-points, light settings) and 59 s (24 k-points, spin-polarised) on 4 vCPUs (AMD EPYC).", "r²SCAN single point, 19 runs (20 atoms): from 14 s to 46 s (both of those: 72 k-points, spin-polarised, light settings) on 16 vCPUs (AMD EPYC), summing to 8.2 min.", "r²SCAN relaxation (20 atoms, 90 k-points, 9 steps): 35 s on 16 vCPUs (AMD EPYC).", "r²SCAN single point with band energies (20 atoms, 96 k-points, bands at 114 k-points): 42 s on 16 vCPUs (AMD EPYC).", "r²SCAN single point with density of states (20 atoms, 54 k-points, 432-point k-mesh for the density of states): 36 s on 16 vCPUs (AMD EPYC).", "r²SCAN+SOC single point with density of states (20 atoms, 54 k-points, 432-point k-mesh for the density of states): 1.7 min on 16 vCPUs (AMD EPYC).", "Together these used 3.2 vCPU-hours."]}}